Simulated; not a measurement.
{"film": "ZrAl3", "face": "D0₂₃-ZrAl₃(110)", "precursor": "Zr(CH3O)(MeCp)2(CH3)", "co_reactants": ["Al(CH3)2Cl", "H2"], "abbreviations": {"MeCpH": "1-methylcyclopentadiene, C6H8", "MeCp": "methylcyclopentadienyl, C6H7"}, "about": "A calculated cycle of thermal atomic layer deposition (ALD), in growth on one face of the film itself, so it says nothing of nucleation on another material. Its values are calculated, and use a measurement only where they say so. The precursor and the process may never have been tried, and volatility wasn't calculated. * marks an adsorbed species, (g) a gas and (s) a solid. Formulas show which atoms are joined, and no multiple bonds.", "caveat": "In rev-vdW-DF2's tests of this slab with Cl, CO and an adatom, a finer k-mesh than the energies' moved an energy of adsorption by up to 0.03 eV (1.9%), a wider cell (where the site was the same) by 0.01 eV (0.7%), and more held layers by 0.05 eV (3.6%), where the percentages are of those energies' mean size. The film is taken to be this form of the crystal, though it may grow in another, or be amorphous.", "series": ["Thermal ALD on D0₂₃-ZrAl₃(110) with Al(CH3)2Cl and then H2, in which the metal's precursor changes", "Thermal ALD on D0₂₃-ZrAl₃(110) from Zr(CH3O)(MeCp)2(CH3), in which the co-reactant changes", "Thermal ALD from Zr(CH3O)(MeCp)2(CH3) and Al(CH3)2Cl and then H2, in which the film or its face changes"], "conditions": "Zr(CH3O)(MeCp)2(CH3) at 10 Pa for 2 s, then Al(CH3)2Cl at 100 Pa for 10 s, then H2 at 100 Pa for 10 s, each followed by 5 s in vacuum. Single Al(CH3)2Cl units are in equilibrium with larger molecules, which are taken to land as such units with no barrier.", "method": {"slab": "The slab was cut from the crystal at rev-vdW-DF2's lattice (a = 4.007, c = 17.296 Å), and is 8.6 Å thick, with its lowest 57% of atoms held and Al outermost. In rev-vdW-DF2 it had the lowest surface energy of 26 endings of 5 low-index faces that aren't polar, each in its smallest cell, at chemical potentials midway between those of the film's equilibria with its two neighbouring solids.", "dft": "Plane-wave PAW DFT in our DFT code. Each adsorbed fragment and each step was calculated alone on a slab about 11 to 14 Å wide. Learned potentials proposed poses and paths, and rev-vdW-DF2 gave the structures and the adsorbates' harmonic vibrations. r²SCAN+rVV10, optB88-vdW and RPBE are single points on those. optB88-vdW is close kin to rev-vdW-DF2, so their agreement shows little. RPBE has no dispersion, and can leave a molecule unbound on those structures, which acts as a false barrier to its landing, so its kinetics means little for bulky precursors.", "network": "The steps were listed by rule: the loss of each ligand, the scissions of small fragments, chosen transfers of H and of ligands, and the ways to volatile products. A step outside that list may be faster. A metal complex or silane that any of our cycles doses is taken only in the pose in which it lands, even where a step makes it on the face. Some have a form that is lower by 0.2 to about 2 eV, so such a step can be far too slow. A larger ligand breaks down only by the one or two routes that a rough search with the learned potential PET-MAD found easiest, and takes H in one order. That choice matters: for one Ru precursor, adding other cycles' carbon fragments cut the growth 7 to 600 times, and the precursor's own deposition thousands of times. The co-reactant by itself runs on all this cycle's steps, which depend on the precursor's ligands, so its own deposit, and whether growth counts as self-limited, can differ greatly between cycles on one face.", "rates": "Harmonic transition-state theory, on the adsorbates' own modes less a saddle's lowest, with those under 50 cm⁻¹ raised to that, and ideal gases with their full entropy. There's no tunnelling, and equivalent paths count once. Diffusion and a molecule's landing in its adsorbed state are assumed to have no barrier. An atom joins or leaves a solid, with no barrier, as a bare adatom. On a flat face a lone one usually lies well above the solid, so the last ligand may leave more easily at a real step or island. A metal atom can also do so with one of the face's O, as at a kink, and in a further run with one halogen. Either can give etching, which may or may not be real. Where DFT's layers of a compound film's own elements, or of Al or Zn, gather into islands, atoms also pass straight between those and the solids, which can speed etching as well as growth, though a step's values are a lone adatom's. Other atoms first have to leave theirs.", "simulation": "Our own mean-field rate equations, with 15 sites a nm² and nothing fitted to measurements, ran from the clean face for up to 100 cycles. Residues can go on building up for thousands, so even a growth that isn't marked as still changing may later fall, or stop. By-products never return, one with a metal, Si or B but no C or H leaves no faster than its vapour pressure in that functional allows (where it isn't also a reactant, and the calculated solids and 100 Pa of O2 can make it up; RPBE's is often many powers of ten above the others', and can give false etching), and the face keeps its structure. In a cycle, residues stay on top and block the face, and a solid that their chemical potentials favour is only noted. The precursor was also run by itself, on the steps that all its cycles on this face share, and once more with its metal's carbides, nitrides, oxides and phosphides free to grow and one atomic layer of the film within reach. Any carbon of its own can also become graphite, with no barrier, in a third such run, and in no other. In those three its own O, and its N except on a nitride, are crowded as its other fragments are. No other solid has a surface of its own, so the model can miss the growth of an oxide that ends a real window. The cycles ended sooner only where they repeated exactly, or were very slow to integrate. Any others are marked as still changing if their deposit varied by over 5% plus 0.005 atoms a nm² in the last 30, unless they swing. A swing's mean can depend on the time steps. The metal and each calculated compound of the film's two elements can grow, with no barrier to nucleation or to mixing, though a bare metal atom reaches a compound only through its pure solid, and one atomic layer of the earlier film can react in each cycle, or in the whole of a reactant's run by itself. Many windows rest on that depth. Bare foreign adatoms that are under 1e-20 a site name no solid, unless the face also holds islands of them, or bare carbon chains.", "crowding": "A fragment's binding weakens as in DFT's layers of it, or of one with the same two or more atoms other than H, and steeply beyond the densest, which a small cell can make too sharp for a large ligand. Any other, and NH3, is raised by the layer's spreading pressure times its van der Waals footprint, and if it's volatile by at most its binding. Any attraction in DFT's layers is left out, unless single atoms gather into islands. A gas with a calculated vapour pressure counts as volatile above 1e-4 Pa, a sharp switch that can itself start or stop the growth. Only this cycle's own layers lend their curves, so another cycle on this face may crowd the same fragment differently. A molecule that may lie on top of the layer takes almost no room, so one that evaporates slowly can pile up past a layer. A metal complex's saddle is raised as its reactants are, and any other by the mean of its two sides. There are no hydrogen bonds between unlike species, so NH3 and H2O are hindered too much. In 5678 of our rev-vdW-DF2 calculations of a fragment or a saddle in a layer of another, made after this rule was chosen, the mean rise was 0.52 eV, and 0.80 eV by this rule, whose mean error was 0.50 eV (77% of the rises' mean size). 40% of those layers were of O, CO, Cl or F, and 75% on pure metals. A full layer can jam, since a step's products need their whole size in it, which can give a false lack of growth. Growth can be very sensitive to those sizes: making one residue 7% smaller cut one cycle's a hundredfold, and giving fragments that differ only in H their own sizes, in place of one, moved some onsets by over 200 K, in several functionals alike. The model also assumes that H crowds only H, that bare metal atoms crowd only each other, that a co-reactant's own O, N, halogen, Si, B, Al or Zn species crowd only each other (but for O beside a halide or oxide precursor), and that all the rest crowd each other. In DFT's layers those groups do crowd each other. The assumption stands in for a real layer's defects and for reactions on top of it, so the groups' amounts can add up to more than a real face holds. One further run has a single group. Where a layer was calculated in two cells, and its lone fragment binds more strongly in the wider one than in the narrower, that gain is left out, as is any smaller repulsion."}, "checks_against_measurements": ["This model missed our pass mark against published processes (70% of each outcome right, and temperatures within 50 K, better than guessing their median and 75% in order). So did an earlier version, whose cases guided its changes. It ran at its own doses, on flat faces, and is fitted to no case, but wasn't built blind to any. Growth counted, self-limited or not, at any temperature that the paper tried, unless one foreign solid stayed favoured. The figures are rev-vdW-DF2's. Its new cases are too few for a pass. Of 6 processes that grew the metal, it grew it in 3, but all of those are just old cases with one more dose. In 6 that grew an oxide or a nitride, it grew no metal, but nothing else either. For 7 precursors, its temperatures of decomposition were a mean 219 K from the published ones (42% of the absolute temperature; +162 K with its sign), or 120 K (23%; +40 K) if their carbon can become graphite, against 85 K for guessing their median. Many of the published ones are only upper bounds, and one is disputed. On the old cases, which are no test of the changes, it grew the metal in 19 of the 24 that did (RPBE in 4, and rev-vdW-DF2 in 2 if every adsorbate crowds every other), and wrongly in 3 of the 11 that didn't. It was off by 78 K (16%; +58 K) in 18 lowest reported temperatures of growth, against 47 K for guessing, and by 267 K (50%; +255 K) in 8 of decomposition, or 126 K (24%; +37 K) with graphite, against 86 K. Temperatures outside 50 to 650 °C count as those ends, and without graphite 9 of the 15 precursors didn't decompose below 650 °C. Most of the processes that grew the metal burn the ligands of Ru, Rh or Ir, and none confirms the model's growth from a chloride, or of a silicide or an aluminide.", "The model also missed our pass mark on published processes for Co, Cu, Ni, Pt, W and four nitrides, with no silicide or aluminide among them. They were listed beforehand, but the model was then changed after runs on closely related cycles, and a few weren't calculated. In rev-vdW-DF2 it grew the metal in 13 of 15 that did (7 if every adsorbate crowds every other, and 4 in RPBE), though two of those were only a Cu precursor's own decomposition. The count stayed at 13 until more of nitrogen's steps were added, which made it 14, but that came after these results had been seen, so the gain is no test. It grew the metal in just 2 of 12 more that had been set aside as poorer tests. It grew a conducting nitride in 2 of 10 that did, and only from 450 °C. Of 28 that gave an oxide, another nitride or nothing, it wrongly grew the conductor in 11 (4 with that crowding), and nothing in 14. With O₂ or O₃ as the only co-reactant, all 12 processes of Co, Cu, Ni and W really gave oxides, but it gave the metal in 7. It was off by a mean 122 K (23% of the absolute temperature; +89 K with its sign) in 11 lowest reported temperatures of growth, most of all on the nitrides, against 79 K for guessing their median. In 11 temperatures of decomposition, many only bounds and none on Cu or Ni, it was off by 264 K (51%; +264 K), or 135 K (26%; +84 K) with graphite, against 66 K. Those figures count as 650 °C the 2 that didn't grow below that, and the 7 that didn't decompose (1 with graphite).", "Against the tabulated enthalpies of 26 whole reactions of 12 precursors (halides, carbonyls and RuO₄), for each molecule of precursor, the mean absolute error was 1.57 eV (47% of the mean size) in rev-vdW-DF2, 1.59 (47%) in r²SCAN+rVV10, 1.94 (57%) in optB88-vdW and 1.76 (52%) in RPBE. Every one was too far uphill in every method, so the methods' spread doesn't show this error. VASP repeated three of them in all but RPBE, and was a further 0.05 to 0.36 eV uphill (2% to 13% of the error). In rev-vdW-DF2, 93 differences between them of over 0.3 eV (5.1 on average) were 15% off, and 95% had the right sign. So rev-vdW-DF2 missed our pass mark (0.5 eV and 15%). For 3 that burn two precursors' ligands, the mean absolute error was 5.53 eV (8.9% of the mean size) in rev-vdW-DF2, 4.46 (7.1%) in r²SCAN+rVV10, 5.67 (9.1%) in optB88-vdW and 4.88 (7.8%) in RPBE. So rev-vdW-DF2 missed our pass mark (the same).", "Against 15 barriers of small molecules on Ru, Rh, Ir and NiAl, derived from measurements (three are those of functionals that match molecular beams, one of them RPBE), the mean absolute error was 0.41 eV (46% of the mean size) in rev-vdW-DF2, 0.50 (55%) in r²SCAN+rVV10, 0.35 (39%) in optB88-vdW and 0.16 (18%) in RPBE. On average rev-vdW-DF2 put the 7 from the gas 0.56 eV (77%) too low, the 5 splittings on the surface 0.29 eV (31%) too low and the 3 recombinations 0.28 eV (22%) too high. In rev-vdW-DF2, 29 differences between them of over 0.2 eV (0.87 on average) were 58% off, and 86% had the right sign. So rev-vdW-DF2 missed our pass mark (0.2 eV and 25%, with differences under 50% off and 85% right in sign). RPBE met it. Trends between faces are barely tested. No measured case had a halogen, a precursor or a large ligand, or was on Mo or a silicide.", "Against 9 binding energies of H, O and small molecules on Ru, Rh and Ir, derived from measurements, the mean absolute error was 0.33 eV (29% of the mean size) in rev-vdW-DF2, 0.49 (43%) in r²SCAN+rVV10, 0.33 (29%) in optB88-vdW and 0.29 (25%) in RPBE. In rev-vdW-DF2, all of them were too strong. RPBE's error is mostly that of NH₃ and two alkanes, which it binds too weakly or not at all. In rev-vdW-DF2, 7 differences between them of over 0.2 eV (0.61 on average) were 25% off, and 100% had the right sign. So rev-vdW-DF2 missed our pass mark (0.2 eV and 25%, with differences under 50% off and 85% right in sign). Trends between faces are barely tested. No measured case had a halogen, a precursor or a large ligand, or was on Mo or a compound."], "this_network": {"fragments": 114, "steps": {"with a saddle": 168, "with no saddle on their lowest proposed path": 9, "with an estimated top": 4, "dropped, since a fragment of theirs falls apart by itself": 2}, "layers": 16}, "how_steps_are_given": "Each functional's list is the reaction energy and the barrier (electronic, in eV), and log10 of the rate constant per second at 200, 300 and 400 °C. All are for the bare face, and count from reactants that lie apart, so crowding changes them. A rate is the constant times each reactant's coverage, and a landing's is for one site at its dose's pressure. The bonds and the prefactor are rev-vdW-DF2's, and the prefactor goes with the electronic barrier at 300 °C. The lists of fastest steps rank only scissions, chosen transfers and desorption, and not additions or most other reverse steps, which may be faster.", "cycle": {"simulation": "rev-vdW-DF2's at 400 °C", "outcome": "no growth of ZrAl3, with solid C favoured; the co-reactant by itself, from the clean face, goes on depositing its own metal", "route": "A closed route for one unit of film, which doesn't run at any useful rate. It's pieced together from the commonest steps in any of that simulation's cycles, with a preference for taking up a co-reactant and for ordinary by-products. On balance this route takes up no H2. It builds more of a large ligand than it takes up, by running that ligand's breakdown backwards. That is unlikely to be real, as the listed steps can make few other large molecules.", "net": {"reaction": "Zr(CH3O)(MeCp)2(CH3)(g) + 11/4 [Al(CH3)2Cl]2(g) → ZrAl3(s) + 2/3 Al(CH3)3(g) + 11/6 AlCl3(g) + 11/3 cyclo[C(CH2)CHCHCHCH](g) + CO(g) + 25/2 H2(g)", "electronic energy, and free energy at 200, 300 and 400 °C with each gas at 1 bar, in eV": {"rev-vdW-DF2": [16.9, 5.33, 3.44, 1.54], "r²SCAN+rVV10": [19.09, 7.52, 5.63, 3.73], "optB88-vdW": [17.46, 5.9, 4.01, 2.11], "RPBE": [15.47, 3.91, 2.02, 0.12]}, "agreement": "The functionals agree on the sign at 300 °C, where they differ by up to 3.61 eV, or 96% of its mean size."}, "doses": [{"dose": "Zr(CH3O)(MeCp)2(CH3)", "sum": "Zr(CH3O)(MeCp)2(CH3)(g) + 2/3 Al* → Zr(cyclo[C(CH2)CHCHCHCH])* + 2/3 Al(CH3)3(g) + cyclo[C(CH2)CHCHCHCH](g) + H2(g) + O*", "steps": [{"step": "Zr(CH3O)(MeCp)2(CH3)(g) → Zr(CH3O)(MeCp)2(CH3)*", "rev-vdW-DF2": [-1.31, 0.0, 3.7, 3.6, 3.6], "r²SCAN+rVV10": [-1.42, 0.0, 3.7, 3.6, 3.6], "optB88-vdW": [-1.47, 0.0, 3.7, 3.6, 3.6], "RPBE": [0.22, 0.22, -6.5, -5.9, -5.4]}, {"step": "Zr(CH3O)(MeCp)2(CH3)* → Zr(CH3O)(MeCp)2* + CH3*", "rev-vdW-DF2": [-0.73, 0.44, 8.7, 9.4, 10.0], "r²SCAN+rVV10": [-0.66, 0.48, 8.2, 9.0, 9.6], "optB88-vdW": [-0.71, 0.47, 8.3, 9.2, 9.8], "RPBE": [-0.73, 0.58, 7.1, 8.2, 8.9], "bonds_at_the_saddle": "Zr–C 3.28 Å", "log10_prefactor": 13.3}, {"step": "Zr(CH3O)(MeCp)2* → Zr(CH3O)(MeCp)* + (MeCp)*", "note": "Its lowest proposed path had no saddle. Any further barrier is the height of a pose on that path over the lowest one.", "rev-vdW-DF2": [-0.26, 0.59, 8.0, 9.1, 9.9], "r²SCAN+rVV10": [-0.3, 0.57, 8.2, 9.3, 10.1], "optB88-vdW": [-0.16, 0.71, 6.7, 8.1, 9.0], "RPBE": [-0.29, 0.88, 4.9, 6.5, 7.7], "log10_prefactor": 14.3}, {"step": "Zr(CH3O)(MeCp)* → Zr(MeCp)* + CH3O*", "rev-vdW-DF2": [-0.09, 0.82, 4.3, 5.8, 6.9], "r²SCAN+rVV10": [-0.08, 0.93, 3.1, 4.8, 6.0], "optB88-vdW": [-0.08, 0.83, 4.2, 5.7, 6.8], "RPBE": [-0.27, 0.74, 5.1, 6.5, 7.5], "bonds_at_the_saddle": "Zr–O 3.01 Å", "log10_prefactor": 13.0}, {"step": "Zr(MeCp)* → Zr(cyclo[C(CH2)CHCHCHCH])* + H*", "rev-vdW-DF2": [0.27, 0.93, 3.8, 5.2, 6.3], "r²SCAN+rVV10": [0.26, 1.0, 3.0, 4.6, 5.7], "optB88-vdW": [0.31, 1.0, 3.0, 4.6, 5.8], "RPBE": [0.44, 1.11, 1.8, 3.7, 4.9], "bonds_at_the_saddle": "C–H 1.66 Å", "log10_prefactor": 13.4}, {"step": "(MeCp)* → cyclo[C(CH2)CHCHCHCH]* + H*", "rev-vdW-DF2": [0.3, 1.28, 0.4, 2.4, 3.9], "r²SCAN+rVV10": [0.33, 1.39, -0.8, 1.5, 3.1], "optB88-vdW": [0.32, 1.3, 0.2, 2.3, 3.7], "RPBE": [0.45, 1.47, -1.6, 0.8, 2.5], "bonds_at_the_saddle": "C–H 1.76 Å", "log10_prefactor": 13.7}, {"step": "cyclo[C(CH2)CHCHCHCH]* → cyclo[C(CH2)CHCHCHCH](g)", "rev-vdW-DF2": [1.98, 1.98, -3.5, 0.1, 2.5], "r²SCAN+rVV10": [2.1, 2.1, -4.8, -1.0, 1.6], "optB88-vdW": [1.96, 1.96, -3.3, 0.2, 2.7], "RPBE": [0.99, 0.99, 7.0, 8.7, 9.9], "log10_prefactor": 17.4}, {"step": "CH3O* → CH3* + O*", "rev-vdW-DF2": [-0.94, 1.37, 0.2, 2.6, 4.4], "r²SCAN+rVV10": [-0.96, 1.4, 0.0, 2.4, 4.2], "optB88-vdW": [-1.06, 1.27, 1.3, 3.5, 5.1], "RPBE": [-0.88, 1.46, -0.7, 1.9, 3.7], "bonds_at_the_saddle": "C–O 2.11 Å", "log10_prefactor": 14.7}, {"step": "Al* + CH3* → Al(CH3)*", "times": "2/3", "rev-vdW-DF2": [-0.13, 0.67, 5.2, 6.4, 7.3], "r²SCAN+rVV10": [-0.23, 0.67, 5.3, 6.5, 7.3], "optB88-vdW": [-0.11, 0.71, 4.8, 6.1, 7.0], "RPBE": [-0.17, 0.74, 4.5, 5.9, 6.8], "bonds_at_the_saddle": "Al–C 2.36 Å", "log10_prefactor": 12.3}, {"step": "Al(CH3)* + CH3* → Al(CH3)2*", "times": "2/3", "rev-vdW-DF2": [0.11, 0.12, 10.7, 10.9, 11.0], "r²SCAN+rVV10": [0.11, 0.15, 10.3, 10.5, 10.7], "optB88-vdW": [0.12, 0.12, 10.6, 10.8, 11.0], "RPBE": [0.23, 0.23, 9.4, 9.8, 10.1], "bonds_at_the_saddle": "Al–C 2.52 Å", "log10_prefactor": 11.9}, {"step": "Al(CH3)2* + CH3* → Al(CH3)3*, with no saddle by assumption", "times": "2/3", "note": "Many starts of Al(CH3)3* fell apart as they relaxed on the learned potential PET-MAD, so the simulation lets it split and rejoin with no saddle, beside any path that has one. DFT didn't test that.", "reaction_energy_eV": {"rev-vdW-DF2": -0.03, "r²SCAN+rVV10": -0.13, "optB88-vdW": -0.02, "RPBE": 0.11}}, {"step": "Al(CH3)3* → Al(CH3)3(g)", "times": "2/3", "rev-vdW-DF2": [1.23, 1.23, 5.9, 8.0, 9.4], "r²SCAN+rVV10": [1.44, 1.44, 3.6, 6.1, 7.8], "optB88-vdW": [1.17, 1.17, 6.4, 8.4, 9.8], "RPBE": [0.35, 0.35, 13.0, 13.1, 13.1], "log10_prefactor": 18.8}, {"step": "2 H* → H2*", "note": "Its top is the highest of several saddles.", "rev-vdW-DF2": [0.5, 1.0, 2.9, 4.7, 6.0], "r²SCAN+rVV10": [0.6, 1.1, 1.8, 3.8, 5.2], "optB88-vdW": [0.48, 1.07, 2.1, 4.1, 5.5], "RPBE": [0.38, 1.03, 2.6, 4.5, 5.8], "bonds_at_the_saddle": "H–H 1.08 Å", "log10_prefactor": 13.5}, {"step": "H2* → H2(g)", "rev-vdW-DF2": [0.06, 0.06, 11.4, 11.4, 11.3], "r²SCAN+rVV10": [0.05, 0.05, 11.5, 11.4, 11.4], "optB88-vdW": [0.07, 0.07, 11.3, 11.3, 11.2], "RPBE": [-0.01, 0.0, 12.1, 11.9, 11.8], "log10_prefactor": 11.9}]}, {"dose": "Al(CH3)2Cl", "sum": "11/4 [Al(CH3)2Cl]2(g) + O* → 11/6 AlCl3(g) + 11/3 Al* + 5/3 cyclo[C(CH)CCCHCH]* + CO(g) + 14 H2(g)", "steps": [{"step": "[Al(CH3)2Cl]2(g) → 2 Al(CH3)2Cl*", "times": "11/4", "rev-vdW-DF2": [-1.64, 0.0, 4.4, 2.6, 1.0], "r²SCAN+rVV10": [-1.8, 0.0, 4.7, 3.8, 2.2], "optB88-vdW": [-1.51, 0.0, 4.5, 3.0, 1.4], "RPBE": [-0.26, 0.0, -1.4, -3.3, -4.6]}, {"step": "Al(CH3)2Cl* → Al(CH3)Cl* + CH3*", "times": "11/2", "note": "Its lowest proposed path had no saddle. Any further barrier is the height of a pose on that path over the lowest one.", "rev-vdW-DF2": [-0.04, 0.0, 13.0, 13.1, 13.1], "r²SCAN+rVV10": [0.04, 0.04, 13.0, 13.1, 13.0], "optB88-vdW": [-0.05, 0.0, 13.0, 13.1, 13.1], "RPBE": [-0.2, 0.0, 13.0, 13.1, 13.1], "log10_prefactor": 13.1}, {"step": "Al(CH3)Cl* → AlCl* + CH3*", "times": "11/3", "rev-vdW-DF2": [0.43, 0.43, 8.0, 8.7, 9.2], "r²SCAN+rVV10": [0.41, 0.41, 8.1, 8.8, 9.3], "optB88-vdW": [0.43, 0.43, 7.9, 8.6, 9.1], "RPBE": [0.32, 0.41, 7.9, 8.7, 9.2], "bonds_at_the_saddle": "Al–C 2.50 Å", "log10_prefactor": 12.5}, {"step": "AlCl* → Al* + Cl*", "times": "11/3", "rev-vdW-DF2": [-0.34, 0.27, 9.5, 10.0, 10.3], "r²SCAN+rVV10": [-0.29, 0.42, 7.9, 8.7, 9.2], "optB88-vdW": [-0.33, 0.27, 9.5, 10.0, 10.3], "RPBE": [-0.24, 0.37, 8.5, 9.1, 9.6], "bonds_at_the_saddle": "Al–Cl 2.81 Å", "log10_prefactor": 12.4}, {"step": "Al(CH3)Cl* + Cl* → Al(CH3)Cl2*", "times": "11/6", "rev-vdW-DF2": [0.0, 0.13, 11.2, 11.4, 11.6], "r²SCAN+rVV10": [-0.01, 0.15, 10.9, 11.2, 11.4], "optB88-vdW": [-0.04, 0.1, 11.5, 11.7, 11.8], "RPBE": [0.07, 0.18, 10.6, 10.9, 11.2], "bonds_at_the_saddle": "Al–Cl 3.16 Å", "log10_prefactor": 12.5}, {"step": "Al(CH3)Cl2* → AlCl2* + CH3*", "times": "11/6", "rev-vdW-DF2": [0.34, 0.34, 8.9, 9.5, 9.9], "r²SCAN+rVV10": [0.4, 0.4, 9.1, 9.6, 10.0], "optB88-vdW": [0.34, 0.34, 8.7, 9.3, 9.7], "RPBE": [0.23, 0.34, 8.6, 9.3, 9.7], "bonds_at_the_saddle": "Al–C 2.47 Å", "log10_prefactor": 12.4}, {"step": "AlCl2* + Cl* → AlCl3*", "times": "11/6", "rev-vdW-DF2": [0.02, 0.16, 10.7, 11.0, 11.2], "r²SCAN+rVV10": [-0.03, 0.16, 10.6, 10.9, 11.1], "optB88-vdW": [-0.02, 0.15, 10.8, 11.1, 11.3], "RPBE": [0.08, 0.23, 9.9, 10.3, 10.6], "bonds_at_the_saddle": "Al–Cl 2.97 Å", "log10_prefactor": 12.4}, {"step": "AlCl3* → AlCl3(g)", "times": "11/6", "rev-vdW-DF2": [2.21, 2.21, -6.4, -2.5, 0.3], "r²SCAN+rVV10": [2.31, 2.31, -7.4, -3.3, -0.4], "optB88-vdW": [2.2, 2.2, -6.2, -2.3, 0.4], "RPBE": [1.38, 1.38, 2.5, 4.9, 6.5], "log10_prefactor": 17.0}, {"step": "CH3* → CH2* + H*", "times": "11", "rev-vdW-DF2": [-0.19, 1.27, -0.1, 2.0, 3.5], "r²SCAN+rVV10": [-0.21, 1.28, -0.2, 1.9, 3.4], "optB88-vdW": [-0.19, 1.35, -0.9, 1.3, 2.9], "RPBE": [-0.04, 1.44, -1.8, 0.6, 2.3], "bonds_at_the_saddle": "C–H 1.62 Å", "log10_prefactor": 13.2}, {"step": "CH2* → CH* + H*", "times": "11", "rev-vdW-DF2": [0.4, 1.18, 2.0, 3.9, 5.3], "r²SCAN+rVV10": [0.32, 1.28, 0.9, 3.1, 4.6], "optB88-vdW": [0.4, 1.22, 1.6, 3.6, 5.0], "RPBE": [0.58, 1.36, 0.1, 2.4, 4.0], "bonds_at_the_saddle": "C–H 1.75 Å", "log10_prefactor": 14.3}, {"step": "CH* → C* + H*", "rev-vdW-DF2": [0.66, 1.62, -3.1, -0.2, 1.7], "r²SCAN+rVV10": [0.78, 1.88, -5.8, -2.5, -0.2], "optB88-vdW": [0.62, 1.62, -3.0, -0.2, 1.8], "RPBE": [0.76, 1.75, -4.4, -1.4, 0.8], "bonds_at_the_saddle": "C–H 1.59 Å", "log10_prefactor": 14.0}, {"step": "2 CH* → C2H2*", "times": "10/3", "rev-vdW-DF2": [-0.13, 0.97, 2.0, 3.8, 5.0], "r²SCAN+rVV10": [-0.02, 1.27, -1.2, 1.1, 2.8], "optB88-vdW": [-0.02, 1.03, 1.3, 3.3, 4.6], "RPBE": [-0.18, 0.96, 2.1, 3.9, 5.1], "bonds_at_the_saddle": "C–C 2.19 Å", "log10_prefactor": 12.3}, {"step": "C2H2* → CHC* + H*", "times": "10/3", "rev-vdW-DF2": [0.8, 1.63, -2.1, 0.7, 2.7], "r²SCAN+rVV10": [0.99, 1.89, -4.8, -1.6, 0.7], "optB88-vdW": [0.78, 1.61, -1.8, 0.9, 2.8], "RPBE": [0.84, 1.67, -2.4, 0.4, 2.4], "bonds_at_the_saddle": "C–H 1.92 Å", "log10_prefactor": 15.1}, {"step": "CHC* → C2* + H*", "times": "5/3", "rev-vdW-DF2": [0.36, 0.9, 5.0, 6.5, 7.5], "r²SCAN+rVV10": [0.37, 0.98, 4.1, 5.8, 6.9], "optB88-vdW": [0.32, 0.86, 5.4, 6.8, 7.8], "RPBE": [0.36, 0.92, 4.8, 6.3, 7.4], "bonds_at_the_saddle": "C–H 1.86 Å", "log10_prefactor": 14.4}, {"step": "CHC* + CH* → CHCHC*", "times": "5/3", "rev-vdW-DF2": [-0.54, 0.82, 3.9, 5.4, 6.5], "r²SCAN+rVV10": [-0.48, 0.86, 3.4, 5.1, 6.2], "optB88-vdW": [-0.48, 0.84, 3.6, 5.2, 6.3], "RPBE": [-0.64, 0.81, 3.9, 5.5, 6.5], "bonds_at_the_saddle": "C–C 2.09 Å", "log10_prefactor": 12.6}, {"step": "CHCHC* + C2* → CCHCHCC*", "times": "5/3", "rev-vdW-DF2": [-0.45, 1.0, 1.9, 3.8, 5.1], "r²SCAN+rVV10": [-0.57, 1.06, 1.3, 3.3, 4.7], "optB88-vdW": [-0.47, 1.03, 1.6, 3.5, 4.9], "RPBE": [-0.48, 1.1, 0.9, 2.9, 4.4], "bonds_at_the_saddle": "C–C 2.10 Å", "log10_prefactor": 12.6}, {"step": "CCHCHCC* + CH* → CHCCHCHCC*", "times": "5/3", "rev-vdW-DF2": [-0.16, 0.93, 2.5, 4.2, 5.4], "r²SCAN+rVV10": [0.11, 1.24, -0.8, 1.4, 3.0], "optB88-vdW": [0.01, 1.03, 1.4, 3.3, 4.6], "RPBE": [-0.15, 0.93, 2.4, 4.1, 5.3], "bonds_at_the_saddle": "C–C 2.32 Å", "log10_prefactor": 12.3}, {"step": "CHCCHCHCC* → cyclo[C(CH)CCCHCH]*", "times": "5/3", "rev-vdW-DF2": [-0.69, 0.93, 2.9, 4.7, 5.9], "r²SCAN+rVV10": [-0.75, 0.95, 2.7, 4.5, 5.8], "optB88-vdW": [-0.69, 0.9, 3.2, 4.9, 6.1], "RPBE": [-0.76, 0.81, 4.2, 5.7, 6.8], "bonds_at_the_saddle": "C–C 2.22 Å", "log10_prefactor": 12.8}, {"step": "C* + O* → CO*", "note": "Its lowest proposed path had no saddle. Any further barrier is the height of a pose on that path over the lowest one.", "rev-vdW-DF2": [1.55, 1.91, -7.2, -3.6, -1.0], "r²SCAN+rVV10": [1.75, 2.09, -9.1, -5.2, -2.4], "optB88-vdW": [1.76, 2.06, -8.8, -4.9, -2.1], "RPBE": [1.1, 1.78, -5.8, -2.4, 0.0], "log10_prefactor": 13.2}, {"step": "CO* → CO(g)", "rev-vdW-DF2": [1.08, 1.08, 4.8, 6.6, 7.9], "r²SCAN+rVV10": [1.06, 1.06, 5.0, 6.8, 8.1], "optB88-vdW": [1.03, 1.03, 5.3, 7.0, 8.3], "RPBE": [0.66, 0.66, 9.3, 10.3, 11.1], "log10_prefactor": 16.1}, {"step": "2 H* → H2*", "times": "14", "values": "as above"}, {"step": "H2* → H2(g)", "times": "14", "values": "as above"}]}, {"dose": "H2", "sum": "Zr(cyclo[C(CH2)CHCHCHCH])* + 3 Al* + 5/3 cyclo[C(CH)CCCHCH]* + 5/2 H2(g) → ZrAl3(s) + 8/3 cyclo[C(CH2)CHCHCHCH](g)", "steps": [{"step": "Zr(cyclo[C(CH2)CHCHCHCH])* → Zr* + cyclo[C(CH2)CHCHCHCH]*", "rev-vdW-DF2": [1.98, 2.56, -13.9, -9.3, -6.0], "r²SCAN+rVV10": [2.1, 2.77, -16.2, -11.2, -7.6], "optB88-vdW": [1.94, 2.48, -13.1, -8.6, -5.4], "RPBE": [2.01, 2.68, -15.2, -10.3, -6.9], "bonds_at_the_saddle": "Zr–C 3.39 Å", "log10_prefactor": 13.2}, {"step": "H2(g) → H2*", "times": "5/2", "rev-vdW-DF2": [-0.06, 0.0, 5.8, 5.7, 5.7], "r²SCAN+rVV10": [-0.05, 0.0, 5.8, 5.7, 5.7], "optB88-vdW": [-0.07, 0.0, 5.8, 5.7, 5.7], "RPBE": [0.01, 0.01, 5.8, 5.7, 5.7]}, {"step": "H2* → 2 H*", "times": "5/2", "note": "Its top is the highest of several saddles.", "rev-vdW-DF2": [-0.5, 0.49, 5.4, 6.1, 6.6], "r²SCAN+rVV10": [-0.6, 0.51, 5.2, 6.0, 6.5], "optB88-vdW": [-0.48, 0.59, 4.4, 5.3, 5.9], "RPBE": [-0.38, 0.65, 3.7, 4.7, 5.4], "bonds_at_the_saddle": "H–H 1.08 Å", "log10_prefactor": 10.4}, {"step": "cyclo[C(CH)CCCHCH]* + H* → cyclo[C(CH2)CCCHCH]*", "times": "5/3", "rev-vdW-DF2": [-0.18, 1.16, 1.0, 3.2, 4.7], "r²SCAN+rVV10": [-0.19, 1.21, 0.5, 2.7, 4.3], "optB88-vdW": [-0.21, 1.23, 0.3, 2.6, 4.2], "RPBE": [-0.34, 1.24, 0.2, 2.5, 4.1], "bonds_at_the_saddle": "C–H 1.52 Å", "log10_prefactor": 13.4}, {"step": "cyclo[C(CH2)CCCHCH]* + H* → cyclo[C(CH2)CCHCHCH]*", "times": "5/3", "rev-vdW-DF2": [0.23, 1.43, -1.7, 0.9, 2.8], "r²SCAN+rVV10": [0.24, 1.49, -2.4, 0.3, 2.3], "optB88-vdW": [0.2, 1.49, -2.3, 0.4, 2.3], "RPBE": [0.11, 1.45, -2.0, 0.7, 2.6], "bonds_at_the_saddle": "C–H 1.71 Å", "log10_prefactor": 13.5}, {"step": "cyclo[C(CH2)CCHCHCH]* + H* → cyclo[C(CH2)CHCHCHCH]*", "times": "5/3", "rev-vdW-DF2": [-0.35, 0.92, 3.8, 5.5, 6.7], "r²SCAN+rVV10": [-0.38, 0.9, 4.0, 5.6, 6.8], "optB88-vdW": [-0.3, 1.05, 2.5, 4.4, 5.7], "RPBE": [-0.57, 0.87, 4.4, 6.0, 7.1], "bonds_at_the_saddle": "C–H 1.76 Å", "log10_prefactor": 13.6}, {"step": "cyclo[C(CH2)CHCHCHCH]* → cyclo[C(CH2)CHCHCHCH](g)", "times": "8/3", "values": "as above"}, {"step": "Zr* → Zr(s)", "reaction_energy_eV": {"rev-vdW-DF2": -0.55, "r²SCAN+rVV10": -0.43, "optB88-vdW": -0.56, "RPBE": -0.34}}, {"step": "1/3 Zr(s) + Al* → 1/3 ZrAl3(s)", "times": "3", "reaction_energy_eV": {"rev-vdW-DF2": -0.68, "r²SCAN+rVV10": -0.76, "optB88-vdW": -0.66, "RPBE": -0.64}}]}]}, "competing_reactions": {"fastest_steps_of_each_reactant_and_ligand": {"Zr(CH3O)(MeCp)2(CH3)*": [{"step": "Zr(CH3O)(MeCp)2(CH3)* → Zr(CH3O)(MeCp)2* + CH3*", "values": "as above"}, {"step": "Zr(CH3O)(MeCp)2(CH3)* → Zr(CH3O)(MeCp)2(CH3)(g)", "rev-vdW-DF2": [1.31, 1.31, 7.0, 9.2, 10.7], "r²SCAN+rVV10": [1.42, 1.42, 5.7, 8.2, 9.9], "optB88-vdW": [1.47, 1.47, 5.2, 7.8, 9.5], "RPBE": [-0.22, 0.0, 13.0, 13.1, 13.1], "log10_prefactor": 20.7}, {"step": "Zr(CH3O)(MeCp)2(CH3)* → Zr(CH3O)(MeCp)2(CH2)* + H*", "rev-vdW-DF2": [-0.68, 0.66, 7.1, 8.0, 8.7], "r²SCAN+rVV10": [-0.76, 0.71, 6.5, 7.6, 8.3], "optB88-vdW": [-0.64, 0.72, 6.3, 7.4, 8.2], "RPBE": [-0.36, 0.89, 4.6, 6.0, 7.0], "bonds_at_the_saddle": "C–H 1.53 Å", "log10_prefactor": 13.8}], "Al(CH3)2Cl*": [{"step": "Al(CH3)2Cl* → Al(CH3)Cl* + CH3*", "values": "as above"}, {"step": "Al(CH3)2Cl* → Al(CH3)2* + Cl*", "rev-vdW-DF2": [0.02, 0.11, 11.6, 11.8, 11.9], "r²SCAN+rVV10": [0.04, 0.15, 11.2, 11.5, 11.6], "optB88-vdW": [0.05, 0.12, 11.5, 11.7, 11.9], "RPBE": [-0.06, 0.08, 11.8, 12.0, 12.1], "bonds_at_the_saddle": "Al–Cl 3.08 Å", "log10_prefactor": 12.7}, {"step": "Al(CH3)2Cl* → Al(CH3)2Cl(g)", "rev-vdW-DF2": [1.46, 1.46, 3.0, 5.5, 7.3], "r²SCAN+rVV10": [1.62, 1.62, 1.3, 4.1, 6.1], "optB88-vdW": [1.42, 1.42, 3.4, 5.8, 7.6], "RPBE": [0.6, 0.6, 12.1, 13.1, 13.1], "log10_prefactor": 18.3}], "H2*": [{"step": "H2* → H2(g)", "values": "as above"}, {"step": "H2* → 2 H*", "values": "as above"}], "CH3*": [{"step": "CH3* → CH2* + H*", "values": "as above"}, {"step": "CH3* → CH3(g)", "rev-vdW-DF2": [2.19, 2.19, -6.6, -2.8, -0.2], "r²SCAN+rVV10": [2.03, 2.03, -5.0, -1.5, 1.0], "optB88-vdW": [2.19, 2.19, -6.7, -2.8, -0.2], "RPBE": [1.84, 1.84, -3.0, 0.2, 2.4], "log10_prefactor": 16.4}], "(MeCp)*": [{"step": "(MeCp)* → cyclo[C(CH3)CHCCHCH]* + H*", "rev-vdW-DF2": [0.31, 1.25, 1.3, 3.3, 4.7], "r²SCAN+rVV10": [0.33, 1.31, 0.6, 2.7, 4.2], "optB88-vdW": [0.29, 1.35, 0.2, 2.4, 4.0], "RPBE": [0.29, 1.37, 0.0, 2.2, 3.8], "bonds_at_the_saddle": "C–H 1.68 Å", "log10_prefactor": 14.3}, {"step": "(MeCp)* → cyclo[C(CH2)CHCHCHCH]* + H*", "values": "as above"}], "CH3O*": [{"step": "CH3O* → CH3* + O*", "values": "as above"}, {"step": "CH3O* → HCHO* + H*", "rev-vdW-DF2": [0.87, 1.99, -6.6, -3.3, -0.9], "r²SCAN+rVV10": [0.98, 2.09, -7.7, -4.2, -1.7], "optB88-vdW": [0.82, 2.03, -7.1, -3.7, -1.2], "RPBE": [0.85, 2.1, -7.8, -4.3, -1.8], "bonds_at_the_saddle": "C–H 1.74 Å", "log10_prefactor": 14.2}]}, "the_precursor_alone": {"about": "One dose and purge of the precursor on the clean face at 400 °C, in rev-vdW-DF2's simulation.", "gases_given_off_less_taken_up_per_nm2": {"H2(g)": 5.3, "Zr(CH3O)(MeCp)2(CH3)(g)": -1.0, "cyclo[C(CH2)CHCHCHCH](g)": 0.027, "CH4(g)": 0.018, "Al(MeCp)(g)": 0.0056}, "left_on_each_nm2": {"O*": 1.0, "Zr(cyclo[C(CH2)CHCHCHCH])*": 1.0, "cyclo[C(CH)CCCHCH]*": 0.92, "C*": 0.45, "cyclo[CCCCHCH]*": 0.33, "Al*": 0.2}, "one_of_its_routes": "Zr(CH3O)(MeCp)2(CH3)(g) → Zr(cyclo[C(CH2)CHCHCHCH])* + cyclo[C(CH)CCCHCH]* + 2/5 cyclo[CCCCHCH]* + 51/10 H2(g) + O*", "steps": [{"step": "Zr(CH3O)(MeCp)2(CH3)(g) → Zr(CH3O)(MeCp)2(CH3)*", "values": "as above"}, {"step": "Zr(CH3O)(MeCp)2(CH3)* → Zr(CH3O)(MeCp)2* + CH3*", "values": "as above"}, {"step": "Zr(CH3O)(MeCp)2* → Zr(CH3O)(MeCp)* + (MeCp)*", "values": "as above"}, {"step": "Zr(CH3O)(MeCp)* → Zr(MeCp)* + CH3O*", "values": "as above"}, {"step": "Zr(MeCp)* → Zr(cyclo[C(CH2)CHCHCHCH])* + H*", "values": "as above"}, {"step": "(MeCp)* → cyclo[C(CH3)CHCCHCH]* + H*", "values": "as above"}, {"step": "cyclo[C(CH3)CHCCHCH]* → cyclo[C(CH2)CHCCHCH]* + H*", "rev-vdW-DF2": [0.25, 1.15, 1.3, 3.1, 4.5], "r²SCAN+rVV10": [0.27, 1.26, 0.1, 2.2, 3.7], "optB88-vdW": [0.3, 1.11, 1.7, 3.5, 4.8], "RPBE": [0.7, 1.28, -0.1, 2.0, 3.5], "bonds_at_the_saddle": "C–H 2.04 Å", "log10_prefactor": 13.3}, {"step": "cyclo[C(CH2)CHCCHCH]* → cyclo[C(CH2)CCCHCH]* + H*", "rev-vdW-DF2": [-0.14, 0.82, 5.6, 6.9, 7.8], "r²SCAN+rVV10": [-0.13, 0.88, 4.9, 6.3, 7.4], "optB88-vdW": [-0.17, 0.82, 5.5, 6.8, 7.8], "RPBE": [-0.08, 0.9, 4.7, 6.1, 7.2], "bonds_at_the_saddle": "C–H 1.73 Å", "log10_prefactor": 14.1}, {"step": "cyclo[C(CH2)CCCHCH]* → cyclo[C(CH)CCCHCH]* + H*", "rev-vdW-DF2": [0.18, 1.34, 0.5, 2.7, 4.3], "r²SCAN+rVV10": [0.19, 1.4, -0.1, 2.2, 3.9], "optB88-vdW": [0.21, 1.44, -0.5, 1.9, 3.6], "RPBE": [0.34, 1.58, -2.0, 0.7, 2.5], "bonds_at_the_saddle": "C–H 1.52 Å", "log10_prefactor": 14.5}, {"step": "CH3O* → CH3* + O*", "values": "as above"}, {"step": "CH3* → CH2* + H*", "times": "2", "values": "as above"}, {"step": "CH2* → CH* + H*", "times": "2", "values": "as above"}, {"step": "2 CH* → C2H2*", "times": "4/5", "values": "as above"}, {"step": "C2H2* → CHC* + H*", "times": "4/5", "values": "as above"}, {"step": "CHC* → C2* + H*", "times": "2/5", "values": "as above"}, {"step": "CHC* + CH* → CHCHC*", "times": "2/5", "values": "as above"}, {"step": "CHCHC* + C2* → CCHCHCC*", "times": "2/5", "values": "as above"}, {"step": "CCHCHCC* → cyclo[CCCCHCH]*", "times": "2/5", "rev-vdW-DF2": [-0.28, 0.64, 5.7, 6.8, 7.6], "r²SCAN+rVV10": [-0.16, 0.81, 3.8, 5.3, 6.4], "optB88-vdW": [-0.21, 0.66, 5.5, 6.6, 7.5], "RPBE": [-0.3, 0.59, 6.1, 7.2, 8.0], "bonds_at_the_saddle": "C–C 2.38 Å", "log10_prefactor": 12.4}, {"step": "2 H* → H2*", "times": "51/10", "values": "as above"}, {"step": "H2* → H2(g)", "times": "51/10", "values": "as above"}]}, "by_thermodynamics": {"about": "Each reactant's most favourable overall reaction by itself or with the film, whatever its rate, among the calculated solids and this network's gases, by rev-vdW-DF2's free energy at 300 °C.", "Zr(CH3O)(MeCp)2(CH3)": {"reaction": "54/13 ZrAl3(s) + Zr(CH3O)(MeCp)2(CH3)(g) → 1/3 Al2O3(s) + 2.949 Al4C3(s) + 67/13 ZrC(s) + 10 H2(g)", "electronic energy, and free energy at 200, 300 and 400 °C with each gas at 1 bar, in eV": {"rev-vdW-DF2": [-5.54, -12.14, -13.01, -13.91], "r²SCAN+rVV10": [-6.08, -12.68, -13.55, -14.45], "optB88-vdW": [-7.47, -14.07, -14.94, -15.84], "RPBE": [-0.17, -6.77, -7.64, -8.54]}, "agreement": "The functionals agree on the sign at 300 °C, where they differ by up to 7.30 eV, or 59% of its mean size."}, "Al(CH3)2Cl": {"reaction": "6/13 ZrAl3(s) + Al(CH3)2Cl(g) → 0.5128 Al4C3(s) + 1/3 AlCl3(s) + 6/13 ZrC(s) + 3 H2(g)", "electronic energy, and free energy at 200, 300 and 400 °C with each gas at 1 bar, in eV": {"rev-vdW-DF2": [-0.19, -1.27, -1.38, -1.51], "r²SCAN+rVV10": [-0.2, -1.28, -1.39, -1.52], "optB88-vdW": [-0.44, -1.51, -1.63, -1.75], "RPBE": [1.14, 0.07, -0.05, -0.17]}, "agreement": "The functionals agree on the sign at 300 °C, where they differ by up to 1.58 eV, or 142% of its mean size."}, "H2": "none"}, "decomposition_in_the_gas": {"method": "Single points in Gaussian bases in our DFT code, on PBE0-D3(BJ) structures, for the single steps that a search with the learned potential OrbMol-v2 found likeliest. Saddles have transition-state theory's rates, and bonds that break without one a ceiling, from rejoining at every collision. The rates are for 10 Pa of the vapour in 100 Pa of N2, and are forward ones alone, so less is lost where the products rejoin. Surfaces, chains and routes of several steps aren't counted, and can be far faster. Against 5 measured rates of silanes' and aluminium alkyls' eliminations at high pressure, the rates were off by a mean factor of 18.1 in ωB97M-V, 19.8 in PBE0-D3(BJ) and 86.0 in r²SCAN-D4. As free-energy barriers, in ωB97M-V, 8 differences between them of over 0.2 eV (0.68 on average) were 29% off, and 100% had the right sign. So ωB97M-V missed our pass mark (tenfold, with differences under 50% off and 85% right in sign). No transition metal's rate was checked, nor the slowing at low pressure. These rates aren't in the simulation.", "Zr(CH3O)(MeCp)2(CH3)": {"fastest_at_400_°C": "Zr(CH3O)(MeCp)2(CH3) → Zr(HCHO)(MeCp)2 + CH4", "log10 of the calculated channels' forward rate per second at 200, 300 and 400 °C": {"ωB97M-V": [-4.4, -1.5, 0.6], "PBE0-D3(BJ)": [-2.4, 0.2, 2.0], "r²SCAN-D4": [-1.9, 0.6, 2.4], "ωB97M(2)": [-3.8, -0.9, 1.0]}}, "Al(CH3)2Cl": {"fastest_at_400_°C": "Al(CH3)2Cl → Al(CH3)Cl + CH3", "doubts": ["Some of these results are doubtful; see the notes after them."], "log10 of a ceiling on the calculated channels' forward rate per second at 200, 300 and 400 °C": {"ωB97M-V": [-21.8, -14.8, -9.9], "PBE0-D3(BJ)": [-19.4, -12.7, -8.2], "r²SCAN-D4": [-18.0, -11.5, -7.2], "ωB97M(2)": [-21.3, -14.4, -9.6], "CCSD(T)": [-20.6, -13.8, -9.1]}, "notes_on_the_results": {"doubts": ["The splitting of Al2(CH3)4Cl2 isn't counted as decomposition. In ωB97M-V, 0.942% of the formula units in 10 Pa are single Al(CH3)2Cl at 100 °C, and 100% at 400 °C. The total lacks their reactions with each other, and the oligomers' own channels."]}}, "H2": {"fastest_at_400_°C": "H2 → 2 H", "log10 of a ceiling on the calculated channels' forward rate per second at 200, 300 and 400 °C": {"ωB97M-V": [-39.8, -31.6, -25.8], "PBE0-D3(BJ)": [-38.0, -30.1, -24.5], "r²SCAN-D4": [-39.4, -31.3, -25.6], "ωB97M(2)": [-39.8, -31.6, -25.8], "CCSD(T)": [-40.2, -31.9, -26.1]}}}}, "simulated_growth": {"about": "Simulated every 25 °C. Growth is the metal's atoms a nm² in the last cycle, and counts from 0.15. It's unlimited, as in chemical vapour deposition, if it's over 30 or if a dose of the precursor by itself still deposits over a quarter as much after 200 to 1,900 s of it, on the shared steps, which lack any traps or routes that this cycle's add. That deposit may then still be changing, by tenfold or more. What one reactant deposits otherwise is named at about that share, and etching is a net loss of the metal. Such rates assume an endless supply of gas. Self-limited growth needn't be saturated, since the cycle may clear the residues that stop a reactant by itself. A window is where growth is self-limited, the metal's share of the deposit is within 9 at.% of the film's, the precursor doesn't go on depositing with its residues, and no foreign solid is named. One is named only if it's favoured at the end of every dose (in unlimited growth, of the precursor's), among the elements and the incomplete set of compounds, nearly all binary, that were calculated. The face also has to hold over one atom a nm² of each of its foreign elements, even if only in whole ligands, so a solid may be favoured within a window too. Of several, the one that gains most for each of its atoms is named, though another may be more stable. All four functionals put every checked deposition from a halide, a carbonyl or RuO4 too far uphill, by about half of its enthalpy's mean size, so a lack of growth, or etching, may be false even where they agree.", "doubt": "The precursor's carbon has no sink in the model's main runs, so any that stays shuts the face, and limits the growth by assumption. A lack of deposition by the precursor alone, or a window's upper end, is therefore no sign that it's stable. In the other limit, if its carbon can also become graphite with no barrier, which may be too easy, the precursor alone still stops up to 650 °C in rev-vdW-DF2. Other residues, or fragments that don't reach bare C, can still shut the face, so that is no sign of stability either. Up to 400 °C the film is etched as ZrCl4 in only some functionals (350 to 400 °C in optB88-vdW), so that may be their error.", "rev-vdW-DF2": {"outcomes": {"50 to 275 °C": "no growth of ZrAl3, with solid ZrC favoured", "300 to 350 °C": "no growth of ZrAl3, with solid C favoured", "375 to 500 °C": "no growth of ZrAl3, with solid C favoured; the co-reactant by itself, from the clean face, goes on depositing its own metal", "525 °C": "the cycles deposit an excess of the co-reactant's metal, with solid C favoured; the co-reactant by itself, from the clean face, goes on depositing its own metal", "550 °C": "the cycles deposit an excess of the co-reactant's metal, off the film's composition, with solid C favoured; the co-reactant by itself, from the clean face, goes on depositing its own metal", "575 °C": "growth, with solid C favoured; the co-reactant by itself, from the clean face, goes on depositing its own metal", "600 °C": "no growth of ZrAl3, with solid C favoured; the co-reactant by itself, from the clean face, goes on depositing its own metal", "625 to 650 °C": "the cycles deposit an excess of the co-reactant's metal, off the film's composition; the co-reactant by itself, from the clean face, goes on depositing its own metal"}, "°C": [100, 150, 200, 250, 300, 350, 400], "Zr in a cycle": [0, 0, 0, 0, 0, 0, -0.025], "Al in a cycle": [0, 0, -0.013, -0.011, -0.005, 0, -0.074], "Zr from the precursor alone, with no sink for its carbon": [0, 0, 0, 0, 0, 0, 0], "Zr from the precursor alone, if its residues can form solids, and its carbon graphite, with no barrier": [0, 0, 0, 0, 0, 0, 0], "atoms from Al(CH3)2Cl alone, in one dose after a long exposure of the clean face": [0, 0, -0.0074, 0, 0, 0, 41], "still_changing_in_the_last_cycle": "400 to 425 and 475 to 525 °C", "where_the_film_loses_almost_only_Al,_which_can't_last": "175 to 225 °C", "C left in broken ligands by its first dose": [0.99, 6.4, 12, 13, 14, 14, 14], "at_400_°C_where_the_cycles_give_no_growth": {"left_on_each_nm2": {"Al*": 2.8, "O*": 1.3, "Zr(cyclo[C(CH2)CHCHCHCH])*": 1.3, "cyclo[CCCCHCH]*": 0.84}}}, "r²SCAN+rVV10": {"outcomes": {"50 to 75 °C": "no growth of ZrAl3, with solid Al2O3 favoured", "100 to 200 °C": "no growth of ZrAl3, with solid ZrC favoured", "225 to 250 °C": "no growth of ZrAl3, with solid C favoured", "275 to 300 °C": "no growth of ZrAl3, with solid C favoured; the co-reactant by itself, from the clean face, goes on depositing its own metal", "325 to 450 °C": "the cycles deposit an excess of the co-reactant's metal, with solid C favoured; the co-reactant by itself, from the clean face, goes on depositing its own metal", "475 to 600 °C": "the cycles deposit an excess of the co-reactant's metal, with solid Al2O3 favoured; the co-reactant by itself, from the clean face, goes on depositing its own metal", "625 to 650 °C": "the cycles deposit an excess of the co-reactant's metal, off the film's composition, with solid Al2O3 favoured; the co-reactant by itself, from the clean face, goes on depositing its own metal"}, "°C": [100, 150, 200, 250, 300, 350, 400], "Zr in a cycle": [0, 0, 0, 0, 0, 0, 0], "Al in a cycle": [0, 0, 0, 0, 0.5, 7.2, 61], "Zr from the precursor alone, with no sink for its carbon": [0, 0, 0, 0, 0, 0, 0], "Zr from the precursor alone, if its residues can form solids, and its carbon graphite, with no barrier": [0, 0, 0, 0, 0, 0, 0], "atoms from Al(CH3)2Cl alone, in one dose after a long exposure of the clean face": [0, 0, 0, 0, 2.9, 24, 360], "still_changing_in_the_last_cycle": "550 to 600 °C", "C left in broken ligands by its first dose": [0.73, 2.3, 9.3, 11, 15, 14, 14], "at_300_°C_where_the_cycles_give_no_growth": {"left_on_each_nm2": {"Al*": 6.2, "O*": 1.3, "cyclo[CCCCHCH]*": 1.3, "Zr(cyclo[C(CH2)CHCHCHCH])*": 1.3}, "most_limiting_step": "The face is still slowly filling with C, of which the doses remove less than they bring."}}, "optB88-vdW": {"outcomes": {"50 to 325 °C": "no growth of ZrAl3, with solid ZrC favoured", "350 to 375 °C": "etching, with solid ZrC favoured", "400 to 450 °C": "etching, with solid ZrC favoured; the co-reactant by itself, from the clean face, goes on depositing its own metal", "475 to 525 °C": "no growth of ZrAl3, with solid ZrC favoured; the co-reactant by itself, from the clean face, goes on depositing its own metal", "550 °C": "no growth of ZrAl3, with solid Al2O3 favoured; the co-reactant by itself, from the clean face, goes on depositing its own metal", "575 °C": "etching, with solid Al2O3 favoured; the co-reactant by itself, from the clean face, goes on depositing its own metal", "600 °C": "etching, with solid Al2O3 favoured; a dose converts or removes nearly all of the main solid within reach, so the amounts may depend on that assumed depth", "625 to 650 °C": "etching; a dose converts or removes nearly all of the main solid within reach, so the amounts may depend on that assumed depth"}, "°C": [100, 150, 200, 250, 300, 350, 400], "Zr in a cycle": [0, 0, -0.022, -0.013, -0.032, -0.25, -1.4], "Al in a cycle": [0, -0.025, -0.065, -0.036, -0.096, -0.75, -4.2], "Zr from the precursor alone, with no sink for its carbon": [0, 0, 0, 0, 0, 0, 0], "Zr from the precursor alone, if its residues can form solids, and its carbon graphite, with no barrier": [0, 0, 0, 0, 0, 0, 0], "atoms from Al(CH3)2Cl alone, in one dose after a long exposure of the clean face": [0, 0, -0.02, 0, -0.013, 0, 20], "still_changing_in_the_last_cycle": "475 to 575 °C", "where_the_film_loses_almost_only_Al,_which_can't_last": "125 to 150 °C", "C left in broken ligands by its first dose": [0.38, 2.5, 9.0, 12, 15, 15, 14], "at_325_°C_where_the_cycles_give_no_growth": {"left_on_each_nm2": {"Cl*": 1.7, "cyclo[CCCCHCH]*": 1.6, "O*": 1.4, "Zr(cyclo[C(CH2)CHCHCHCH])*": 1.3}}}, "RPBE": {"outcomes": {"50 to 150 °C": "no growth of ZrAl3", "175 to 325 °C": "no growth of ZrAl3, with solid ZrC favoured", "350 to 400 °C": "no growth of ZrAl3, with solid C favoured; the co-reactant by itself, from the clean face, goes on depositing its own metal", "425 to 450 °C": "no growth of ZrAl3; the co-reactant by itself, from the clean face, goes on depositing its own metal", "475 to 525 °C": "the cycles deposit an excess of the co-reactant's metal; the co-reactant by itself, from the clean face, goes on depositing its own metal", "550 to 650 °C": "no growth of ZrAl3"}, "°C": [100, 150, 200, 250, 300, 350, 400], "Zr in a cycle": [0, 0, -0.051, -0.069, 0, 0, 0], "Al in a cycle": [0, -0.025, -0.15, -0.21, 0, 0, 0], "Zr from the precursor alone, with no sink for its carbon": [0, 0, 0, 0, 0, 0, 0], "Zr from the precursor alone, if its residues can form solids, and its carbon graphite, with no barrier": [0, 0, 0, 0, 0, 0, 0], "atoms from Al(CH3)2Cl alone, in one dose after a long exposure of the clean face": [0, 0, -0.027, 0, 0, 36, 230], "still_changing_in_the_last_cycle": "175 °C", "where_the_film_loses_almost_only_Al,_which_can't_last": "125 to 150 °C", "C left in broken ligands by its first dose": [0, 0, 0, 0, 0, 0, 0], "at_400_°C_where_the_cycles_give_no_growth": {"left_on_each_nm2": {"Al*": 3.2, "C*": 0.56, "cyclo[C(CH)CCCHCH]*": 0.16, "C2*": 0.063}}}, "rev-vdW-DF2, if every adsorbate crowds every other": {"50 °C": "no growth of ZrAl3, with solid ZrH2 favoured", "75 to 250 °C": "no growth of ZrAl3, with solid ZrC favoured", "275 to 425 °C": "no growth of ZrAl3, with solid C favoured", "450 to 525 °C": "no growth of ZrAl3, with solid ZrC favoured", "550 to 600 °C": "self-limited growth, with solid ZrC favoured", "625 °C": "self-limited growth; the precursor by itself deposits more if its residues can form ZrC", "650 °C": "unlimited growth, with solid ZrC favoured; the precursor by itself deposits more if its residues can form ZrC"}, "rev-vdW-DF2, if a metal atom can join or leave the film with one halogen, as at a kink": {"50 to 125 °C": "no growth of ZrAl3, with solid ZrC favoured", "150 to 325 °C": "no growth of ZrAl3, with solid C favoured", "350 °C": "etching, with solid C favoured", "375 to 425 °C": "etching, with solid C favoured; the co-reactant by itself, from the clean face, goes on depositing its own metal", "450 to 500 °C": "no growth of ZrAl3, with solid C favoured; the co-reactant by itself, from the clean face, goes on depositing its own metal", "525 °C": "the cycles deposit an excess of the co-reactant's metal, with solid C favoured; the co-reactant by itself, from the clean face, goes on depositing its own metal", "550 °C": "the cycles deposit an excess of the co-reactant's metal, off the film's composition, with solid C favoured; the co-reactant by itself, from the clean face, goes on depositing its own metal", "575 to 600 °C": "etching, with solid C favoured; the co-reactant by itself, from the clean face, goes on depositing its own metal", "625 to 650 °C": "the cycles deposit an excess of the co-reactant's metal, off the film's composition; the co-reactant by itself, from the clean face, goes on depositing its own metal"}}, "one_simulated_cycle": {"about": "Cycle 100 of rev-vdW-DF2's simulation at 400 °C, on each nm². Only the largest amounts are given.", "doses": [{"dose": "Zr(CH3O)(MeCp)2(CH3)", "gases_given_off_less_taken_up": {"H2(g)": 0.065}, "left_after_its_purge": {"Al*": 2.8, "O*": 1.3, "Zr(cyclo[C(CH2)CHCHCHCH])*": 1.3, "cyclo[CCCCHCH]*": 0.93, "cyclo[C(CH)CCCHCH]*": 0.53, "C*": 0.41}, "change_in_solids": {}}, {"dose": "Al(CH3)2Cl", "gases_given_off_less_taken_up": {"Al(CH3)2Cl(g)": -180000, "Al(CH3)3(g)": 87000, "Al(CH3)Cl2(g)": 87000, "[Al(CH3)2Cl]2(g)": -49, "CH3(g)": 44, "AlCl3(g)": 26, "AlCl(g)": 22}, "left_after_its_purge": {"Al*": 2.8, "cyclo[CCCCHCH]*": 1.9, "O*": 1.3, "Zr(cyclo[C(CH2)CHCHCHCH])*": 1.3, "cyclo[C(CH)CCCHCH]*": 0.29, "C*": 0.072}, "change_in_solids": {"ZrAl3(s)": -0.025}}, {"dose": "H2", "gases_given_off_less_taken_up": {"C2H2(g)": 1.5, "H2(g)": -0.92, "AlCl(g)": 0.011, "cyclo[C(CH2)CHCHCHCH](g)": 0.0062}, "left_after_its_purge": {"Al*": 2.8, "O*": 1.3, "Zr(cyclo[C(CH2)CHCHCHCH])*": 1.3, "cyclo[CCCCHCH]*": 0.84, "cyclo[C(CH)CCCHCH]*": 0.62, "C*": 0.34}, "change_in_solids": {}}], "atoms_still_piling_up_in_each_cycle": {"H": 0.0064}}, "simulated_window_up_to_400_°C": {"rev-vdW-DF2": "none", "r²SCAN+rVV10": "none", "optB88-vdW": "none", "RPBE": "none", "agreement": "No functional has one.", "rev-vdW-DF2, if every adsorbate crowds every other": "none", "rev-vdW-DF2, if a metal atom can join or leave the film with one halogen, as at a kink": "none"}}